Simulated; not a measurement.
{"formula": "YRhGa6", "space_group": "P4/mmm", "property": "optical response and colour of a metal", "method": {"name": "r²SCAN", "program": "dft", "known_error": "In our tests on 21 metals, its reflectance near 633 nm missed the measured one by 4 percentage points in the median, but by 19 to 28 in copper, TiN and AuAl₂, and in an earlier test by 38 in VN."}, "notes": ["The spectrum is that of independent particles, without local fields or spin–orbit coupling. The free electrons' damping isn't calculated, but taken as 0.1 eV. The transitions between bands are smeared by 0.1 eV, and their lifetimes, which would smooth peaks and dips, are left out.", "A reflectance is a flat surface's at normal incidence, and the colour is that of its mirror reflection in daylight. They and ε are means over polarisations. The film is free-standing and has that mean ε, and the sunlight is AM1.5G. The sphere is far smaller than the wavelength, and a value for a range is a mean over photon energy.", "The lowest plasmon is taken as the first energy at which ε₁ rises through zero with an ε₂ under 2, or under 5 if that zero is sharp. The strongest peak of energy loss can lie far higher. Over 8 eV ε₁ often grazes zero, so the plasmon can be many eV wide, and another zero could have counted. Its energy hasn't been tested against measurement."], "values": {"unscreened_plasma_energy_of_free_electrons_eV": 5.4, "least_unscreened_plasma_energy_over_polarisations_eV": 4.81, "polarisation_of_plasmon_and_onset": "across c", "lowest_plasmon_eV": 14.57, "interband_onset_eV": null, "reflectance_percent": {"450 nm": 57, "550 nm": 60, "633 nm": 58, "650 nm": 58}, "permittivity_at_633_nm": {"ε1": -0.88, "ε2": 25}, "interband_ε2": {"0.5 eV": 64, "0.75 eV": 52, "1 eV": 37, "1.25 eV": 25, "1.5 eV": 24, "2 eV": 25, "3 eV": 17, "5 eV": 8.5}, "plasmonic_quality_−ε1/ε2_at_633_nm": 0.03, "colour_CIELAB": {"L*": 81, "a*": -1, "b*": 2, "C*": 3}, "sunlight_absorbed_by_an_opaque_piece_percent": 37, "daylight_through_a_10_nm_film_percent": 18, "width_of_hyperbolic_range_eV": 0.0, "absorption_of_a_small_sphere_in_water_um2_per_um3": {"400 to 700 nm": 13, "700 to 1350 nm": 5.0}, "mean_interband_ε2_from_800_to_2500_nm": 38}, "structure": {"cell": {"a": 4.181, "c": 8.233}, "sites": [["Y", "1a", 0, 0, 0], ["Rh", "1b", 0, 0, 0.5], ["Ga", "2h", 0.5, 0.5, 0.1449], ["Ga", "4i", 0, 0.5, 0.3297]], "relaxed_in": "r²SCAN", "starting_structure": "a calculated one from the Alexandria database"}, "ground_state": {"method": "r²SCAN", "program": "dft", "energy_above_hull_meV_per_atom": 45, "magnetic_order": "none"}, "notes_on_the_results": {"notes": ["The free electrons' plasma energy is 5.40 eV (5.7 across c and 4.8 along c). The plasmon is given for light polarised across c, where the crystal conducts best. With the transitions between bands, the lowest plasmon lies at 14.57 eV, where that polarisation's ε₁ rises through zero and ε₂, with the free electrons' part, is 0.32.", "For light polarised across c, the ε₂ of the transitions between bands is already over 1 at 0.3 eV, the lowest energy that is looked at, so no onset is given. A clear window, in which it stays under 1 just above the plasmon, is looked for only where the plasmon lies under 5 eV.", "The absorption of a small sphere of it in water has no strong, clear peak between 0.5 and 5 eV, but rises to 62 μm² per μm³ by 5 eV. The sphere's plasmon needs ε₁ near −3.5 and a small ε₂.", "From 1.44 eV to 1.60 eV, ε₁ is negative for one polarisation and positive for another. But to count as hyperbolic it has to be larger in size than ε₂ in both, and no such range is 0.05 eV wide. Within that stretch it comes nearest at 1.52 eV, where ε is −3.0 + 24i across c and 1.3 + 27i along c."]}, "run_times": {"this_property": ["r²SCAN single point with independent-particle optics (8 atoms, 432 k-points, 107 bands, k·p interpolation between the k-points): 93 s on 4 vCPUs (Intel Xeon)."]}}